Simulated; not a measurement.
{"formula": "NbFeNiGa", "space_group": "I-4m2", "property": "magnetic ordering temperature, exchange couplings and magnons", "method": {"name": "r²SCAN linear response, with a classical Monte Carlo", "program": "The DFT code and UppASD 6.0.2"}, "notes": ["The spins are turned slightly, with all the electrons free to relax, and the energy is mapped on E = −Σ J e·e over pairs of unit vectors, so a positive J favours parallel spins.", "The model leaves out anisotropy, which can hold a collinear order against a small gain.", "The Curie–Weiss temperature is much rougher than an ordering temperature, and can have the wrong sign where couplings compete.", "A coupling's neighbours are the number of such pairs that an atom of its first site has, on average.", "The remaining notes are on the crystal's structure and ground state.", "r²SCAN puts the magnetic metals Cr, Fe and Co too low in energy beside many of their compounds, so one that has been made can seem unstable, most of all where that element is among its competing phases.", "r²SCAN can give a metal moments that are too large, or that the real one lacks, and can choose the wrong order."], "caution": "Some of these results are doubtful; see the notes after them.", "structure": {"cell": {"a": 4.211, "c": 5.999}, "sites": [["Nb", "2a", 0, 0, 0], ["Fe", "2c", 0, 0.5, 0.25], ["Ni", "2d", 0, 0.5, 0.75], ["Ga", "2b", 0, 0, 0.5]], "relaxed_in": "r²SCAN", "starting_structure": "a calculated one from the Alexandria database"}, "values": {"neel_temperature_K": null, "mean_field_temperature_K": null, "curie_weiss_temperature_K": 436, "model_keeps_the_order": false, "magnon_bandwidth_meV": null, "mean_spins_with_what_they_induce_μB": {"Fe": 3.38}, "chief_couplings": [{"pair": "Fe–Fe", "distance_Å": 4.21, "neighbours": 4, "spins": "parallel", "J_meV": -3.1}, {"pair": "Fe–Fe", "distance_Å": 4.23, "neighbours": 8, "spins": "opposed", "J_meV": -3.1}, {"pair": "Fe–Fe", "distance_Å": 5.96, "neighbours": 4, "spins": "parallel", "J_meV": 13.3}, {"pair": "Fe–Fe", "distance_Å": 6.0, "neighbours": 2, "spins": "parallel", "J_meV": 10.6}, {"pair": "Fe–Fe", "distance_Å": 7.3, "neighbours": 16, "spins": "opposed", "J_meV": 3.2}, {"pair": "Fe–Fe", "distance_Å": 7.33, "neighbours": 8, "spins": "parallel", "J_meV": 3.1}]}, "ground_state": {"method": "r²SCAN", "program": "dft", "energy_above_hull_meV_per_atom": 85, "magnetic_order": "antiferromagnetic"}, "notes_on_the_results": {"notes": ["With all its spins parallel, the crystal lies 26 meV per spin above this order in r²SCAN, which is far more than in the model. So its spins don't follow the model, and none of these values can be relied on.", "In this calculation it is a metal. The moment on Ni (0.11 μB) counts as induced, and not as a spin. Induced moments are by Hirshfeld's partitioning.", "All of one atom's couplings add up to: Fe +77.3 meV. In such a sum each counts as positive where it favours this order. The model fades them out between 12 and 24 Å, and each sum is of the faded ones, though the chief couplings are given whole. In the model, parallel spins lie 18 meV per spin below this order, with the structure held.", "Cooled in UppASD, the model ends in another collinear order, 18 meV per spin below this order. That gain is 31.4% of the cooled state's energy. In that state the Fe–Fe pairs at 4.23 Å that are opposed in this order have a mean cosine of +1.00, and the Fe–Fe pairs at 7.30 Å that are opposed in this order have a mean cosine of +1.00.", "In a classical Monte Carlo (UppASD) the cooled state orders at 356 K, against 436 K in mean field. Since that state isn't the collinear order that was calculated, neither of its temperatures is given as a value. Couplings from small turns may not hold so far from the calculated order, so they suggest only that turning some spins would lower it. The order's stiffness depends on distant couplings, which fade out of the model between 12 and 24 Å, so the Monte Carlo's figure is rough.", "The response is on a k-mesh of 864 points, with a smearing of 0.1 eV.", "A metal's distant couplings converge slowly. In our test on 142 metals of up to 16 atoms, by the force theorem, a k-mesh 1.5 times as fine, with the couplings faded out by 36 Å, changed the mean-field temperature by a median 1%. It changed those stiffnesses and magnon speeds that we would give as values by a median 3%, and one in ten by over 14%, and it reversed the order's stability against small turns in 9 of the metals.", "The remaining notes are on the crystal's structure and ground state.", "The crystal's relaxation moved far from the starting structure.", "The crystal's structure is within 0.1 Å of space group F-43m."]}, "run_times": {"this_property": ["r²SCAN single point (8 atoms, 150 k-points, spin-polarised, light settings): 10 s on 4 vCPUs (Intel Xeon).", "r²SCAN single point with exchange couplings (8 atoms, 864 k-points, spin-polarised): 11 min on 16 vCPUs (Intel Xeon).", "UppASD, classical Heisenberg Monte Carlo temperature scan with the model's ground state (2 spins and 1,060 couplings per cell, supercells of some thousands of spins): 4.9 min on 4 vCPUs (Intel Xeon).", "Together these used 3.1 vCPU-hours."]}}